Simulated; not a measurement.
{"formula": "HfSn(PO4)2", "space_group": "C2/m", "property": "band gap under pressure", "method": {"name": "r²SCAN, from cells of slightly less and more volume with the shape and atoms relaxed, at 0 K", "program": "dft", "known_error": "In our tests of r²SCAN on nine mostly stiff crystals without moments, the gap's dE/d ln V was on average 1.0 eV from the measured one and its dE/dP 7 meV per GPa, though a soft crystal's error per GPa can be many times that."}, "notes": ["The slopes leave out spin–orbit coupling, which can change them.", "The remaining notes are on the crystal's structure and ground state.", "The gap in r²SCAN is typically 20 to 30% too narrow, by our tests."], "structure": {"cell": {"a": 8.341, "b": 5.349, "c": 7.483, "beta": 89.74}, "sites": [["Hf", "2a", 0, 0, 0], ["Sn", "2c", 0, 0, 0.5], ["P", "4i", 0.3559, 0, 0.7721], ["O", "4i", 0.2329, 0, 0.9249], ["O", "4i", 0.2845, 0, 0.5877], ["O", "8j", 0.0371, 0.2639, 0.2017]], "relaxed_in": "r²SCAN", "starting_structure": "a calculated one from the Alexandria database"}, "values": {"gap_slope_with_pressure_meV_per_GPa": 102, "gap_slope_with_log_volume_eV": -5.58, "least_direct_gap_slope_with_log_volume_eV": -6.16, "hydrostatic_bulk_modulus_GPa": 54.7}, "ground_state": {"method": "r²SCAN", "program": "dft", "energy_above_hull_meV_per_atom": 55, "band_gap_eV": 4.28, "band_gap_with_spin_orbit_eV": 4.22, "magnetic_order": "none"}, "notes_on_the_results": {"notes": ["With 2% less and more volume (steps of 0.02 in ln V), and the shape and atoms relaxed, the pressure changes by +1.14 and −1.05 GPa, which is a bulk modulus of 54.7 GPa. Each 1% of volume changes a by 0.52%, b by 0.11% and c by 0.37%, and the angles too.", "The r²SCAN gap changes by +107 meV when squeezed and by −117 meV when stretched, so dE/d ln V is −5.58 eV and dE/dP is 102.1 meV per GPa.", "The least direct gap changes by +119 meV when squeezed and by −127 meV when stretched, so its dE/d ln V is −6.16 eV and its dE/dP is 112.7 meV per GPa."]}, "run_times": {"this_property": ["r²SCAN relaxation in a fixed cell, 9 runs (12 atoms, 240 k-points): from 10 s (2 steps) to 21 s (7 steps) on 16 vCPUs (AMD EPYC), summing to 2.4 min.", "r²SCAN single point with band energies, 3 runs (12 atoms, bands at 55 k-points): from 13 s to 14 s (both of those: 63 k-points) on 4 vCPUs (AMD EPYC), summing to 40 s.", "Together these used 40 vCPU-minutes."]}}